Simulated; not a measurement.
{"formula": "ZnAl2Se4", "space_group": "I-4", "property": "dielectric response", "method": {"name": "r²SCAN perturbation theory, at 0 K", "program": "dft", "known_error": "In our tests against measurements, in r²SCAN, electronic permittivities of main-group and closed-shell compounds were typically 4% too high (65 crystals), and static ones under 20 were 4% off (85, mostly measured at room temperature)."}, "notes": ["The indices and the reflectance, at normal incidence, hold well below the gap and above the vibrations, and the polarisability is by Clausius and Mossotti's relation. A single permittivity is a mean over directions, and the single index and the reflectance follow from the mean electronic permittivity. The principal indices are listed lowest first, and the birefringence is their spread.", "Tensors have x along a and y in the plane of a and b, and a Born tensor is that of the atom at its site's listed position, with a row for each direction of the field. An element's sites are numbered in the structure's order.", "The listed frequencies are harmonic, at Γ and transverse, with each degenerate set given once. Stability away from Γ wasn't calculated.", "The static permittivity is for a cell that keeps its shape, so it leaves out any part from a piezoelectric strain.", "The remaining notes are on the crystal's structure and ground state.", "The gap in r²SCAN is typically 20 to 30% too narrow, by our tests."], "caution": "The crystal's structure or ground state is in some doubt; see the notes after the results.", "values": {"static_permittivity": 8.31, "electronic_permittivity": 5.64, "ionic_permittivity": 2.68, "refractive_index": 2.37, "principal_refractive_indices": [2.373, 2.373, 2.377], "birefringence": 0.004, "reflectance_below_the_gap": 0.166, "electronic_polarisability_Å3_per_formula_unit": 24.5, "static_permittivity_tensor": [[8.28, 0, 0], [0, 8.28, 0], [0, 0, 8.37]], "electronic_permittivity_tensor": [[5.63, 0, 0], [0, 5.63, 0], [0, 0, 5.65]], "born_charges_e": [{"site": "Zn", "mean": 2.06, "tensor": [[2.19, -0.25, 0], [0.25, 2.19, 0], [0, 0, 1.8]]}, {"site": "Al1", "mean": 2.5, "tensor": [[2.61, 0.45, 0], [-0.45, 2.61, 0], [0, 0, 2.29]]}, {"site": "Al2", "mean": 2.5, "tensor": [[2.25, -0.02, 0], [0.02, 2.25, 0], [0, 0, 3.01]]}, {"site": "Se", "mean": -1.77, "tensor": [[-1.84, -0.44, -0.5], [-0.35, -1.69, 0.31], [-0.45, 0.36, -1.78]]}], "infrared_active_frequencies_cm-1": [85, 103, 126, 138, 194, 215, 324, 336, 368, 378], "permittivity_that_each_adds": [0.28, 0.01, 0.05, 0.13, 0.54, 0.17, 0.56, 0.48, 0.42, 0.03], "other_optical_frequencies_cm-1": [140, 187, 213], "highest_polar_longitudinal_frequency_cm-1": 399}, "structure": {"cell": {"a": 5.571, "c": 10.909}, "sites": [["Zn", "2a", 0, 0, 0], ["Al", "2b", 0, 0, 0.5], ["Al", "2c", 0, 0.5, 0.25], ["Se", "8g", 0.2385, 0.2511, 0.6313]], "relaxed_in": "r²SCAN", "starting_structure": "a measured one from the Crystallography Open Database"}, "ground_state": {"method": "r²SCAN", "program": "dft", "energy_above_hull_meV_per_atom": 0, "magnetic_order": "none"}, "notes_on_the_results": {"notes": ["Of the 2.68 that the ions add to the mean permittivity, 0.56 comes from the vibration at 324 cm⁻¹ (kinetic energy 75% Al and 25% Se), 0.54 from that at 194 cm⁻¹ (51% Se and 48% Zn) and 0.48 from that at 336 cm⁻¹ (79% Al and 21% Se). The lowest vibration that adds 0.1 or more is at 85 cm⁻¹ (69% Se and 27% Zn), and adds 0.28. The polar vibrations' mean frequency, weighted by what each adds and taken over inverse squares, is 182 cm⁻¹.", "The lowest optical vibration's kinetic energy is 69% Se and 27% Zn, and the highest one's 88% Al and 10% Se.", "The remaining notes are on the crystal's structure and ground state.", "Only estimates put some other structures of this formula higher, so one may still be lower. They rest partly on a stored DFT result in the DFT code's r²SCAN+rVV10, shifted by a fit to the scale of the DFT code's r²SCAN, and partly on a structure that a learned potential relaxed, and DFT didn't."]}, "run_times": {"this_property": ["r²SCAN DFPT Γ-point phonons, permittivity and Born charges with their ground state (7 atoms, 5×5×5 k-mesh, 5×5×5 k-mesh for the density and further k-points of its own for the field's response): 28 s on 16 vCPUs (AMD EPYC)."]}}